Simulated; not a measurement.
{"formula": "Ba2Mn2PuN6", "space_group": "R-3m", "property": "altermagnetism and spin splitting", "method": {"name": "r²SCAN", "program": "dft", "known_error": "Its classing of a given order agreed with a second analysis for all 137 antiferromagnets in our tests, so it is as sure as the calculated order and structure."}, "notes": ["The values leave out spin–orbit coupling.", "The remaining notes are on the crystal's structure and ground state.", "A partly filled 5f shell has several states in r²SCAN, and a calculation can end in one that is up to 0.1 eV per atom above the lowest, with another gap and another ranking of the magnetic orders. In our tests, r²SCAN's volumes for metals with moments on plutonium ran from 6% too small to 10% too large.", "The moments on plutonium are the spins alone, without the orbital moment, which opposes the spin and is usually as large or larger. The real moments on plutonium, and their order, may be quite different, and in many such metals they vanish.", "DFT can miss strong correlation in the 5f bands of plutonium, so the real states at the Fermi level may be quite different.", "r²SCAN can give a metal moments that are too large, or that the real one lacks, and can choose the wrong order."], "caution": "The crystal's structure or ground state is in some doubt; see the notes after the results.", "values": {"is_altermagnet": false, "largest_spin_moment_within_a_sphere_μB": 3.52}, "structure": {"cell": {"a": 5.97, "c": 17.136}, "sites": [["Ba", "6c", 0, 0, 0.2298], ["Mn", "6c", 0, 0, 0.431], ["Pu", "3a", 0, 0, 0], ["N", "18h", 0.1597, 0.8403, 0.5894]], "relaxed_in": "r²SCAN", "starting_structure": "a calculated one from the Alexandria database"}, "ground_state": {"method": "r²SCAN", "program": "dft", "energy_above_hull_meV_per_atom": 67, "magnetic_order": "antiferromagnetic"}, "notes_on_the_results": {"notes": ["In the calculated order, spins are opposed in all of the Mn–Mn pairs at 2.36 Å. The real crystal's pattern can be another.", "It isn't an altermagnet, since a translation takes one spin's atoms to the other's, which makes the two spins' bands the same at every k-point. None of the orders that were searched is one.", "The remaining notes are on the crystal's structure and ground state.", "The Mn ions lie on a symmetry axis and, by a rough count from the net moment, may have their d level partly filled, and no run started from a Jahn–Teller distortion that alternates from ion to ion. So r²SCAN could have missed a gap that needs such a distortion, or an order of the orbitals or charges.", "The ground state's bands, in r²SCAN, touch or overlap only slightly, and that functional can close a real gap.", "Spin–orbit coupling takes the ground state's density of states at the Fermi level from 0.12 to 0.17 per eV per atom."]}}